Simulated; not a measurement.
{"formula": "TaW2", "space_group": "P-3m1", "property": "relaxed structure and formation energy", "method": {"name": "r²SCAN", "program": "dft", "known_error": "On alloys and other crystals with few anions or none in our tests, it missed measured formation enthalpies by 0.05 eV per atom and volumes by 1.5% on average. Its competing phases and elements may have used any of our builds. Put on one zero, their energies agreed within 0.13 meV per atom in nine of ten, but about one magnetic run in fifty ended in another state."}, "notes": ["A learned potential took the relaxation's first steps, and DFT finished it. No distortion of lower symmetry was looked for, except any that an order of spins or orbitals brings, so the crystal may be unstable against one.", "The values with spin–orbit coupling rest on a further run, with no atom moved. All the others leave it out.", "The hull is built from a list of measured and predicted phases of these elements, in the same method. Most of those were relaxed by a learned potential and then loosely by DFT, which in a few left the potential's cell as it was.", "In our tests the cohesive energies of 22 transition metals missed by 0.4 eV per atom on average, and a compound carries its elements' errors in proportion.", "The states at the Fermi level are averaged over about 0.1 eV.", "The formation energy is relative to bcc Ta and bcc W."], "values": {"formation_energy_eV_per_atom": -0.085, "energy_above_hull_meV_per_atom": 34, "cohesive_energy_eV_per_atom": 8.05, "band_gap_eV": 0.0, "states_at_fermi_level_per_eV_per_atom": 0.4, "unenhanced_sommerfeld_coefficient_mJ_per_K2_per_mol_of_atoms": 0.95, "density_g_per_cm3": 18.45, "volume_Å3_per_atom": 16.46, "magnetic_order": "none", "formation_energy_with_spin_orbit_eV_per_atom": -0.084, "band_gap_with_spin_orbit_eV": 0.0, "states_at_fermi_level_with_spin_orbit_per_eV_per_atom": 0.4, "dimensions_of_bonding": 3, "is_polar": false, "nearest_neighbours_Å": {"W–W": 2.76, "Ta–W": 2.78}, "neighbours": {"Ta": "12 W (6 at 2.78 and 6 at 3.19 Å) and 2 Ta at 2.79 Å", "W": "8 W (3 at 2.76, 2 at 2.79 and 3 at 3.23 Å) and 6 Ta (3 at 2.78 and 3 at 3.19 Å)"}, "lowest_mixture_of_other_formulas": [{"formula": "Ta3W5", "space_group": "P4/mmm", "share_of_atoms": 0.533, "formation_energy_eV_per_atom": -0.118, "structure_is_by_analogy": true}, {"formula": "Ta2W5", "space_group": "R-3m", "share_of_atoms": 0.467, "formation_energy_eV_per_atom": -0.104, "structure_is_from": "Alexandria"}], "energy_above_that_mixture_meV_per_atom": 26}, "structure": {"cell": {"a": 4.524, "c": 2.786}, "sites": [["Ta", "1a", 0, 0, 0], ["W", "2d", "1/3", "2/3", 0.3412]], "relaxed_in": "r²SCAN", "before_relaxation": {"source": "a calculated one from the Alexandria database", "space_group": "P-3m1", "cell": {"a": 4.534, "c": 2.816}, "sites": [["Ta", "1a", 0, 0, 0], ["W", "2d", "1/3", "2/3", 0.3408]]}}, "notes_on_the_results": {"notes": ["The crystal lies 34 meV per atom above another structure of this formula, one from OQMD in space group I4/mmm. That structure has a formation energy of −0.119 eV per atom and 16.5 Å³ per atom, and is listed with 3 atoms in its primitive cell. On its own mesh of k-points, that structure's gap is zero in r²SCAN.", "No lower state came from starting with parallel or opposed spins."]}, "run_times": {"relaxation_and_ground_state": ["The learned potential PET-MAD, first guess at the structure, which DFT may not use (3 atoms): 20 s on 4 vCPUs (Intel Xeon).", "r²SCAN single point, 10 runs: from 5 s (3 atoms, 200 k-points, spin-polarised) to 39 s (6 atoms, 512 k-points, spin-polarised, light settings) on 4 vCPUs (Intel Xeon), summing to 2.2 min.", "r²SCAN relaxation (3 atoms, 832 k-points, 7 steps): 12 s on 4 vCPUs (Intel Xeon).", "r²SCAN relaxation (3 atoms, 4,608 k-points, 6 steps): 16 s on 16 vCPUs (Intel Xeon).", "r²SCAN single point with band energies (3 atoms, 1,050 k-points, bands at 449 k-points): 12 s on 4 vCPUs (Intel Xeon).", "r²SCAN single point with density of states (3 atoms, 3,087 k-points): 21 s on 4 vCPUs (Intel Xeon).", "r²SCAN+SOC single point with density of states (3 atoms, 3,087 k-points): 7 s on 16 vCPUs (AMD EPYC).", "Together these used 19 vCPU-minutes."]}}